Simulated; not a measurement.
{"formula": "K3MnCl7", "space_group": "P4/mbm", "property": "orbital make-up of the electronic states", "method": {"name": "r²SCAN+U+rVV10 (U = 1.7 eV on Mn), with Löwdin's projections of the states", "program": "our DFT code", "known_error": "In our tests on eleven compounds of Cr to Ni, VASP's U, which acts on other orbitals than our DFT code's, gave the d states 1 to 9 points more of the valence edge, in one made the lowest empty state another band's, and moved the d states' centre up by up to 0.4 eV and the anion's p down by up to 0.6 in the five where those were compared, while another choice of orbitals often changes a share by 10 to 60% of itself."}, "notes": ["Our DFT code projects the states on free atoms' orbitals, made orthogonal by Löwdin's method, and our own script averages over energy, so counts and shares are approximate.", "A shell's centre is the mean energy of the middle 80% of its filled states, over all its element's atoms, and its marks are the means around their 10% and 90% points. Its count includes its share of the bonds, so a formally empty shell has one too.", "Energies are from the valence-band top, and states are counted down to −12 eV, or −17 for K 3p and Cl 3p. A shell may have gaps between its marks, so its centre is a mean and needn't be a level. Weight in a distant band can pull a mark far out, and the centre too.", "The U lowers the filled states of the shell that it acts on and raises the empty ones, so these figures depend on its size.", "The shares of the highest filled and the lowest empty state are means over any states that are degenerate with them. Those within 0.3 eV can differ, since a flatter band nearby can outweigh that state.", "The rest of the states lies in shells that aren't named, such as most elements' outer s, or in no orbital, as between the atoms. Most metals' empty p shells aren't projected on, so their neighbours' counts and shares take in part of that weight.", "The remaining notes are on the crystal's structure and ground state.", "In our tests on five chlorides and bromides, the gap in r²SCAN with a U was up to 1.5 eV too narrow.", "r²SCAN+U+rVV10 can choose the wrong magnetic order, or give one to a crystal that really has none."], "values": {"filled_shells": {"K 3p": {"electrons_per_atom": 6.0, "centre_eV": -11.64, "lower_mark_eV": -11.9, "upper_mark_eV": -11.5}, "Mn 3d": {"electrons_per_atom": 5.0, "centre_eV": -4.07, "lower_mark_eV": -4.8, "upper_mark_eV": -1.9}, "Cl 3p": {"electrons_per_atom": 5.5, "centre_eV": -1.6, "lower_mark_eV": -3.7, "upper_mark_eV": -0.2}}, "shares_within_0.3_eV_of_the_valence_band_top_percent": {"Cl 3p": 98, "the rest": 2}, "shares_within_0.3_eV_of_the_conduction_band_bottom_percent": {"Cl 3p": 61, "Mn 3d": 35, "the rest": 3}, "shares_of_the_highest_filled_state_percent": {"Cl 3p": 100}, "shares_of_the_lowest_empty_state_percent": {"Cl 3p": 59, "Mn 3d": 37, "the rest": 4}}, "structure": {"cell": {"a": 9.383, "c": 6.621}, "sites": [["K", "2a", 0, 0, 0], ["K", "4h", 0.1744, 0.6744, 0.5], ["Mn", "2d", 0, 0.5, 0], ["Cl", "2b", 0, 0, 0.5], ["Cl", "4g", 0.1713, 0.6713, 0], ["Cl", "8k", 0.3804, 0.8804, 0.2473]], "relaxed_in": "r²SCAN+U+rVV10 (U = 1.7 eV on Mn)", "starting_structure": "a calculated one from the Alexandria database"}, "ground_state": {"method": "r²SCAN+U+rVV10", "program": "our DFT code", "energy_above_hull_meV_per_atom": 57, "magnetic_order": "antiferromagnetic"}, "notes_on_the_results": {"notes": ["The highest energy at which K 3p holds most of the states is −11.43 eV, and the next band begins 6.55 eV above that."]}, "run_times": {"this_property": ["Our DFT code, r²SCAN+U+rVV10 single point with density of states (44 atoms, 3×3×3 k-mesh, 180-point k-mesh for the density of states, spin-polarised): 2.0 min on 16 vCPUs (AMD EPYC)."]}}